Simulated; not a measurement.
{"formula": "SrAmVO4", "space_group": "I4mm", "property": "plasma frequency and Fermi velocity", "method": {"name": "r²SCAN+U (U = 1 eV on V)", "program": "The DFT code and BoltzTraP2 26.3.1", "known_error": "In our tests on 28 metals, its plasma frequencies missed the measured ones by 13% in the median and were mostly too high, most of all in the magnets Fe and FeSn, at 1.7 and 2.6 times the measured."}, "notes": ["BoltzTraP2 interpolated the bands from 525 irreducible k-points. The sums over the Fermi surface are at 300 K, without spin–orbit coupling. The plasma frequency is Drude's, unscreened. All electrons are taken to have one mean free path λ, which isn't calculated. Correlations that make electrons heavier are left out.", "In reality an actinide's 5f bands are much changed by spin–orbit coupling and by correlation, which are left out, so these figures are only a rough guide wherever those bands reach the Fermi level.", "These figures depend on the U, and this method can leave a real Mott insulator metallic.", "These are the figures of the magnetic order that is given, and can change much with that order.", "The remaining notes are on the crystal's structure and ground state.", "Nearly all the compounds of Am from which the hull is built are copies of like elements' compounds, so a missing competing phase is likelier than usual.", "A partly filled 5f shell has several states in r²SCAN, and a calculation can end in one that is up to 0.1 eV per atom above the lowest, with another gap and another ranking of the magnetic orders. In our tests against measurement, r²SCAN bound trivalent americium too weakly, by about 0.8 eV for each Am atom, and tetravalent by 0.4. So it can make americium divalent where it really isn't.", "The ground state's moments on americium are the spins alone, without the orbital moments that spin–orbit coupling brings. In trivalent americium, the usual kind, the orbital moment cancels the spin, so americium may really have no moment.", "r²SCAN puts the filled 5f levels of americium too high and the empty ones too low, which can close a gap, and then makes its magnetic order unreliable.", "r²SCAN+U can choose the wrong magnetic order, or give one to a crystal that really has none."], "caution": "The crystal's structure or ground state is in some doubt; see the notes after the results.", "values": {"plasma_frequency_eV": 1.34, "rms_fermi_velocity_1e5_m_per_s": 1.26, "resistivity_times_mean_free_path_1e-16_ohm_m2": 37.5, "lowest_plasma_frequency_eV": 0.33, "highest_plasma_frequency_eV": 1.62, "resistivity_times_mean_free_path_along_best_axis_1e-16_ohm_m2": 25.8, "resistivity_times_mean_free_path_along_worst_axis_1e-16_ohm_m2": 396, "spin_polarisation_of_current_percent": 100}, "structure": {"cell": {"a": 3.818, "c": 12.549}, "sites": [["Sr", "2a", 0, 0, 0], ["Am", "2a", 0, 0, 0.2901], ["V", "2a", 0, 0, 0.6433], ["O", "2a", 0, 0, 0.477], ["O", "2a", 0, 0, 0.8076], ["O", "4b", 0, 0.5, 0.1494]], "relaxed_in": "r²SCAN+U (U = 1 eV on V)", "starting_structure": "a calculated one, made by putting other elements into a structure from the Materials Project or the Crystallography Open Database, with its cell estimated from like compounds, by learned potentials and a fit to DFT's volumes"}, "ground_state": {"method": "r²SCAN+U", "program": "dft", "energy_above_hull_meV_per_atom": 6, "magnetic_order": "ferromagnetic"}, "notes_on_the_results": {"notes": ["The plasma frequency is 1.62 eV in the ab plane and 0.33 along c, with a root mean square of 1.34.", "The resistivity times λ is 25.8 × 10⁻¹⁶ Ω m² in the ab plane and 396 along c, with a harmonic mean of 37.5.", "The mean plasma frequency is 1.34 eV for the majority spin and 0.00 eV for the minority spin, which add in squares. In these sums the two spins have 0.56 and 0.00 states per eV and atom. With one relaxation time, the current's spin polarisation is 100%, in favour of the majority spin.", "The remaining notes are on the crystal's structure and ground state.", "The V ions lie on a symmetry axis and, by a rough count from the net moment, may have their d level partly filled. Uniform strains that split it led to no clearly lower state, but no run started from a Jahn–Teller distortion that alternates from ion to ion. So r²SCAN+U could have missed a gap that needs such a distortion, or an order of the orbitals or charges.", "The crystal comes out as a metal with its U, which suits insulators: a U favours moments, and an order of charges or orbitals that would open a gap can be missed."]}, "run_times": {"this_property": ["r²SCAN+U single point with band energies, 5 runs (7 atoms, 1,176 k-points, spin-polarised): from 30 s (bands at 87 k-points) to 65 s (bands at 525 k-points) on 16 vCPUs (Intel Xeon), summing to 4.3 min.", "BoltzTraP2, band interpolation and Boltzmann transport, 3 runs (7 atoms, 6 bands): from 6 s (87 irreducible k-points) to 8 s (525 irreducible k-points) on 4 vCPUs (AMD EPYC), summing to 20 s.", "Together these used 70 vCPU-minutes."]}}